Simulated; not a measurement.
{"formula": "WP", "space_group": "Pnma", "property": "surface energy and work function", "of": {"face": "(1 0 0)", "termination": "P, with W at 1.73 Å beneath it as cut"}, "method": {"name": "r²SCAN on a slab", "program": "dft", "known_error": "In our r²SCAN tests, work functions were 0.2 eV too low on average and up to 0.7 (37 faces of 16 crystals), and five elements' mean surface energies within 21% of measurement; compounds' are untested."}, "notes": ["The surface stress is rough: in our test on one face of a metal, it went from 0.8 to 1.9 N/m with the mesh and the thickness.", "The cut isn't flat, but goes round some atoms.", "The cut breaks 29.6 W–P (2.51 to 2.56 Å) and 9.9 W–W (2.97 Å) bonds per nm², besides 19.7 P–P (2.81 Å) contacts, for the two new faces together.", "The slab is bare and stoichiometric. A learned potential (PET-OMat) chose its cut and starting positions, from which r²SCAN relaxed it. A reconstruction may have been missed, and no other thickness was tried.", "The values leave out spin–orbit coupling.", "The remaining notes are on the crystal's structure and ground state.", "A real form can lie above another if it is made at high pressure or temperature. DFT can also misrank two forms, as r²SCAN puts rutile above anatase, and hcp Co above bcc."], "values": {"surface_energy_J_per_m2": 2.22, "work_function_eV": 5.34, "tensile_surface_stress_averaged_over_directions_N_per_m": 0.9, "outer_atoms_move_out_from_slab_middle_A": {"P": -0.15}}, "structure": {"cell": {"a": 5.738, "b": 3.265, "c": 6.208}, "sites": [["W", "4c", 0.0137, 0.25, 0.1875], ["P", "4c", 0.1851, 0.25, 0.5673]], "relaxed_in": "r²SCAN", "starting_structure": "a calculated one from the Materials Project", "slab": {"atoms": 24, "thickness_A": 17.2, "surface_cell": {"a": 3.26, "b": 6.21, "gamma": 90.0}}}, "ground_state": {"method": "r²SCAN", "program": "dft", "energy_above_hull_meV_per_atom": 34, "magnetic_order": "none"}, "notes_on_the_results": {"notes": ["Another cut of this face gives 2.4 J/m².", "The remaining notes are on the crystal's structure and ground state.", "The crystal lies 34 meV per atom above another structure of this formula, one built by analogy with a form of MoP, in space group P-6m2."]}, "run_times": {"this_property": ["The learned potential PET-OMat, first guess at the structure, which DFT may not use (8 atoms): 8 s on 4 vCPUs (Intel Xeon).", "The learned potential PET-OMat, screening and relaxations of candidate slabs, 3 runs (at most 112 atoms): from 33 s (1 face) to 2.4 min (14 faces) on 16 vCPUs, summing to 3.5 min.", "r²SCAN relaxation in a fixed cell (24 atoms, 60 k-points, cell with vacuum, 6 steps): 24 s on 16 vCPUs (AMD EPYC).", "r²SCAN single point, 2 runs: 38 s (8 atoms, 1,904 k-points) and 2.4 min (24 atoms, 119 k-points, cell with vacuum) on 4 vCPUs (Intel Xeon).", "r²SCAN relaxation in a fixed cell, 3 runs (24 atoms, cell with vacuum): from 22 s (72 k-points, 6 steps) to 26 s (72 k-points, 5 steps) on 16 vCPUs (AMD EPYC), summing to 71 s.", "r²SCAN single point, 5 runs: from 9 s (8 atoms, 1,836 k-points) to 29 s (24 atoms, 153 k-points, cell with vacuum) on 16 vCPUs (AMD EPYC), summing to 96 s.", "Together these used 2.0 vCPU-hours.", "These runs were for 4 cuts of its faces together."]}}